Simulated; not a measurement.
{"formula": "NiAu2Sn4", "space_group": "R-3m", "property": "Bader charges", "method": {"name": "r²SCAN, with Bader's analysis of the density", "program": "our DFT code", "known_error": "In our tests on over 100 crystals, our DFT code's and VASP's mean charges of an element differed by 0.01 e in the median, and by about 0.3 e at most, in perchlorates, where our DFT code's match a calculation with all the electrons."}, "notes": ["Sites are numbered by element in the order of the structure's list, and are given only where an element's atoms differ by 0.05 e or more.", "A Bader charge is not an oxidation state: in a salt it's usually smaller, and in an alloy it also counts how the atoms share the space.", "Our own script averages the atoms' charges, and gives any maximum of the density on a bond between two like atoms of a non-metal or metalloid to those atoms.", "Electrons between the atoms, as in an electride, count as an atom's unless the density has a maximum there.", "The values leave out spin–orbit coupling.", "The remaining notes are on the crystal's structure and ground state.", "r²SCAN puts grey tin, the reference for Sn, about 0.1 eV per atom too far below white tin, the metal (against the real difference in Mehl et al., arXiv:2010.07168). So a metal's formation energy can be about 0.1 eV too high for each Sn atom, as our fit to measured intermetallics also finds, with a wide scatter. That changes its energy above the hull only where elemental Sn is a competing phase."], "structure": {"cell": {"a": 4.374, "c": 27.853}, "sites": [["Ni", "3a", 0, 0, 0], ["Au", "6c", 0, 0, 0.0928], ["Sn", "6c", 0, 0, 0.2003], ["Sn", "6c", 0, 0, 0.3697]], "relaxed_in": "r²SCAN", "starting_structure": "a calculated one from the Alexandria database"}, "values": {"mean_charges_e": {"Ni": -0.23, "Au": -0.88, "Sn": 0.5}, "charges_of_unlike_sites_e": {"Sn1": 0.54, "Sn2": 0.46}, "mean_basin_volumes_Å3": {"Ni": 14.1, "Au": 24.4, "Sn": 22.7}}, "ground_state": {"method": "r²SCAN", "program": "our DFT code", "energy_above_hull_meV_per_atom": 61, "magnetic_order": "none"}, "notes_on_the_results": {"notes": ["The remaining notes are on the crystal's structure and ground state.", "The crystal's relaxation began in space group C2/m with 7 atoms in the primitive cell, and ended within 0.03 Å of the higher symmetry of space group R-3m.", "Another structure of this formula, one from Alexandria in space group C2/m, lies 53 meV per atom below the crystal."]}, "run_times": {"this_property": ["Our DFT code, r²SCAN single point with Bader charges (7 atoms, 576 k-points): 8 s on 16 vCPUs (AMD EPYC)."]}}